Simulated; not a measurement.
{"formula": "ErAu", "space_group": "Pm-3m", "property": "relaxed structure and ground state", "method": {"name": "MS2", "program": "VASP 6.6.1", "in_general": "The crystal is relaxed with density functional theory in VASP, a plane-wave PAW code, using MS2, a meta-GGA functional, with spin. DFT starts from a learned potential's guess (PET-MAD or PET-OMat) where that lies near the starting structure, and from the starting structure too where the guess goes far. A few collinear magnetic orders are tried wherever a moment survives, and the relaxation keeps the starting symmetry unless such an order lowers it. All this is at 0 K, for perfectly ordered crystals, without zero-point energy, spin–orbit coupling, a Hubbard U or long-range dispersion forces. VASP gives the energies, forces and stresses, and our own optimiser moves the atoms and the cell, with the stress corrected for the finite cutoff. In our tests, runs on one structure settled in states up to 0.17 eV per atom apart, and volumes were up to 8% too small.", "caveats": ["Holding 4f in the core can leave false steps in formation energy against La and Lu, which keep it in the valence. We haven't measured them in MS2. A frozen 4f shell overstates the lanthanides' contraction. In our r²SCAN tests against measured cells, insulators' volumes were typically 2% too large with Pr or Nd and 1 to 2% too small with Dy to Tm, against 0.5% too large with Y, La or Lu.", "Our PAW files hold the 4f electrons of Er in the core, as those of a trivalent ion, so its 4f moments and levels are left out unless a method treats that shell by name."]}, "notes": ["Er is calculated as trivalent, with its 4f electrons held in the core, so their moment and levels are left out.", "Holding 4f in the core can leave false steps in formation energy against La and Lu, which keep it in the valence. We haven't measured them in MS2. A frozen 4f shell overstates the lanthanides' contraction. In our r²SCAN tests against measured cells, insulators' volumes were typically 2% too large with Pr or Nd and 1 to 2% too small with Dy to Tm, against 0.5% too large with Y, La or Lu."], "structure": {"cell": {"a": 3.51}, "sites": [["Er", "1a", 0, 0, 0], ["Au", "1b", 0.5, 0.5, 0.5]], "relaxed_in": "MS2", "starting_structure": "a measured one from the Crystallography Open Database", "before_relaxation": {"space_group": "Pm-3m", "cell": {"a": 3.535}, "sites": [["Er", "1a", 0, 0, 0], ["Au", "1b", 0.5, 0.5, 0.5]]}}, "values": {"volume_Å3_per_atom": 21.62, "density_g_per_cm3": 13.99, "formation_energy_eV_per_atom": -0.865, "band_gap_eV": 0.0, "magnetic_order_without_4f_moments": "none"}, "measured": ["Measured at an unlisted temperature: a = 3.535 Å (McMasters et al., Journal of the Less Common Metals, 1971; COD 1510124). The relaxed volume is 2.1% smaller."], "notes_on_the_results": {"notes": ["Relaxed ErAu: space group Pm-3m, 2 atoms in the primitive cell, 21.62 Å³ per atom, 13.99 g/cm³", "Neighbours: Er has 8 Au at 3.04 Å and 6 Er at 3.51 Å. Au has 8 Er at 3.04 Å and 6 Au at 3.51 Å.", "Formation energy: −0.865 eV per atom, from hcp Er (space group P6_3/mmc) and fcc Au (space group Fm-3m).", "Magnetism: no moments. No lower state came from starting with parallel or opposed spins. Er's 4f moment is left out, since its 4f electrons are held in the core.", "Band gap (MS2): none, so it is a metal. The density of states at the Fermi level, averaged over about 0.1 eV, is 0.47 per eV per atom."]}, "run_times": {"this_calculation": ["VASP, MS2 single point, 7 runs (light settings): from 14 s (2 atoms, 5×5×5 k-mesh, spin-polarised) to 1.7 min (4 atoms, 512 k-points, spin-polarised) on 4 vCPUs (Intel Xeon), summing to 5.3 min.", "The learned potential PET-OMat, finite-difference Hessian to precondition DFT's relaxation, 2 runs (2 atoms): 11 to 12 s each on 4 vCPUs.", "VASP, MS2 relaxation, 2 runs (2 atoms, 3 steps): 54 s (11×11×11 k-mesh) and 2.0 min (2,916 k-points) on 4 vCPUs.", "VASP, MS2 single point with band energies (2 atoms, 11×11×11 k-mesh, bands at 118 k-points): 82 s on 4 vCPUs (AMD EPYC).", "Together these used 40 vCPU-minutes."]}}